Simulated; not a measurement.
{"formula": "Y6SbAs2Te3", "space_group": "C2/m", "property": "relaxed structure and formation energy", "method": {"name": "r²SCAN+rVV10", "program": "dft"}, "notes": ["A learned potential took the relaxation's first steps, and DFT finished it. No distortion of lower symmetry was looked for, except any that an order of spins or orbitals brings, so the crystal may be unstable against one.", "The values with spin–orbit coupling rest on a further run, with no atom moved. All the others leave it out.", "The hull is built from a list of measured and predicted phases of these elements, in the same method. Most of those were relaxed by a learned potential and then loosely by DFT, which in a few left the potential's cell as it was.", "In our tests the cohesive energies of 22 transition metals missed by 0.4 eV per atom on average, and a compound carries its elements' errors in proportion.", "The states at the Fermi level are averaged over about 0.1 eV.", "A label such as Y1 counts that element's sites, in the structure's order.", "The formation energy is relative to hcp Y (ferromagnetic in r²SCAN+rVV10, unlike the real metal; the moments lower that metal by about 40 meV per Y atom), rhombohedral Sb, grey As and trigonal Te.", "Our list of phases has no other structure of this formula, so none was compared."], "values": {"formation_energy_eV_per_atom": -1.686, "energy_above_hull_meV_per_atom": 14, "cohesive_energy_eV_per_atom": 5.23, "band_gap_eV": 0.0, "states_at_fermi_level_per_eV_per_atom": 0.34, "unenhanced_sommerfeld_coefficient_mJ_per_K2_per_mol_of_atoms": 0.79, "density_g_per_cm3": 5.96, "volume_Å3_per_atom": 27.59, "magnetic_order": "none", "formation_energy_with_spin_orbit_eV_per_atom": -1.682, "band_gap_with_spin_orbit_eV": 0.0, "states_at_fermi_level_with_spin_orbit_per_eV_per_atom": 0.34, "dimensions_of_bonding": 3, "is_polar": false, "nearest_neighbours_Å": {"Y–As": 2.84, "Y–Sb": 3.0, "Y–Te": 3.06}, "neighbours": {"Y1": "2 As at 2.87 Å, 1 Sb at 3.05 Å and 3 Te (1 at 3.08 and 2 at 3.18 Å)", "Y2": "3 As (1 at 2.85 and 2 at 2.89 Å) and 3 Te (2 at 3.17 and 1 at 3.19 Å) [YAs₃Te₃ octahedron, angles 83 to 94°]", "Y3": "1 As at 2.84 Å, 2 Sb at 3.00 Å and 3 Te (2 at 3.06 and 1 at 3.17 Å) [YAsTe₃, with angles of 85, 88, 94 and 178°]", "Sb": "6 Y (4 at 3.00 and 2 at 3.05 Å) [octahedron, angles 84 to 96°]", "As": "6 Y at 2.84 to 2.89 Å", "Te1": "6 Y (4 at 3.06 and 2 at 3.19 Å)", "Te2": "6 Y (1 at 3.08, 3 at 3.17 and 2 at 3.18 Å)"}, "shortest_distances_of_other_pairs_Å": {"Y–Y": 3.89}, "lowest_mixture_of_other_formulas": [{"formula": "Y2AsTe", "space_group": "P6_3/mmc", "share_of_atoms": 0.667, "formation_energy_eV_per_atom": -1.787, "structure_is_by_analogy": true}, {"formula": "Y2SbTe", "space_group": "R-3m", "share_of_atoms": 0.333, "formation_energy_eV_per_atom": -1.527, "structure_is_by_analogy": true}], "energy_above_that_mixture_meV_per_atom": 14}, "structure": {"cell": {"a": 18.723, "b": 4.237, "c": 8.613, "beta": 104.25}, "sites": [["Y", "4i", 0.1678, 0, 0.1119], ["Y", "4i", 0.1752, 0, 0.5671], ["Y", "4i", 0.4887, 0, 0.7492], ["Sb", "2a", 0, 0, 0], ["As", "4i", 0.3321, 0, 0.6637], ["Te", "2c", 0, 0, 0.5], ["Te", "4i", 0.3367, 0, 0.1662]], "relaxed_in": "r²SCAN+rVV10", "before_relaxation": {"source": "a calculated one from the Alexandria database", "space_group": "C2/m", "cell": {"a": 18.831, "b": 4.26, "c": 8.654, "beta": 104.28}, "sites": [["Y", "4i", 0.1681, 0, 0.1112], ["Y", "4i", 0.1752, 0, 0.5673], ["Y", "4i", 0.4885, 0, 0.7489], ["Sb", "2a", 0, 0, 0], ["As", "4i", 0.3321, 0, 0.6638], ["Te", "2c", 0, 0, 0.5], ["Te", "4i", 0.3369, 0, 0.1667]]}}, "notes_on_the_results": {"notes": ["Through its 2 As and 3 Te, Y1 shares edges with 8 Y, and corners with 9 Y (Y–As/Te–Y 90 to 177°). Through its 3 As and 3 Te, Y2 shares edges with 12 Y, and corners with 6 Y (Y–As/Te–Y 175 to 180°). Through its 1 As and 3 Te, Y3 shares edges with 5 Y, and corners with 10 Y (Y–As/Te–Y 88 to 180°). That count leaves out Sb.", "No lower state came from starting with parallel spins."], "on_the_method": {"known_error": "On compounds with a large volume per atom in our tests, it missed measured formation enthalpies by 0.06 eV per atom and volumes by 1.7% on average. Its competing phases and elements may have used any of our builds. Put on one zero, their energies agreed within 0.13 meV per atom in nine of ten, but about one magnetic run in fifty ended in another state."}}, "run_times": {"relaxation_and_ground_state": ["The learned potential PET-MAD, first guess at the structure, which DFT may not use (12 atoms): 17 s on 4 vCPUs (Intel Xeon).", "r²SCAN+rVV10 single point (12 atoms, 36 k-points, spin-polarised): 40 s on 4 vCPUs (Intel Xeon).", "r²SCAN+rVV10 single point, 4 runs (12 atoms): from 8 s (108 k-points, light settings) to 26 s (108 k-points, spin-polarised, light settings) on 16 vCPUs, summing to 57 s.", "r²SCAN+rVV10 relaxation (12 atoms, 135 k-points, 5 steps): 13 s on 16 vCPUs (AMD EPYC).", "r²SCAN+rVV10 single point with band energies (12 atoms, 135 k-points, bands at 204 k-points): 12 s on 16 vCPUs (AMD EPYC).", "r²SCAN+rVV10 single point with density of states (12 atoms, 80 k-points, 640-point k-mesh for the density of states): 10 s on 16 vCPUs (AMD EPYC).", "r²SCAN+rVV10+SOC single point with density of states (12 atoms, 80 k-points, 640-point k-mesh for the density of states): 47 s on 16 vCPUs (AMD EPYC).", "Together these used 41 vCPU-minutes."]}}